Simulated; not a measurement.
{"formula": "Mg8In2Bi", "space_group": "C2/m", "property": "relaxed structure and formation energy", "method": {"name": "r²SCAN", "program": "dft", "known_error": "On alloys and other crystals with few anions or none in our tests, it missed measured formation enthalpies by 0.05 eV per atom and volumes by 1.5% on average. Its competing phases and elements may have used any of our builds. Put on one zero, their energies agreed within 0.13 meV per atom in nine of ten, but about one magnetic run in fifty ended in another state."}, "notes": ["A learned potential took the relaxation's first steps, and DFT finished it. No distortion of lower symmetry was looked for, except any that an order of spins or orbitals brings, so the crystal may be unstable against one.", "The values with spin–orbit coupling rest on a further run, with no atom moved. All the others leave it out.", "The hull is built from a list of measured and predicted phases of these elements, in the same method. Most of those were relaxed by a learned potential and then loosely by DFT, which in a few left the potential's cell as it was.", "Without spin–orbit coupling, which lowers free atoms of Tl, Pb, Bi and Po, the cohesive energy is too high.", "The states at the Fermi level are averaged over about 0.1 eV.", "A label such as Mg1 counts that element's sites, in the structure's order.", "The formation energy is relative to hcp Mg, tetragonal In and rhombohedral Bi.", "Our list of phases has no other structure of this formula, so none was compared."], "structure": {"cell": {"a": 16.336, "b": 4.505, "c": 7.201, "beta": 105.75}, "sites": [["Mg", "4i", 0.0947, 0, 0.4626], ["Mg", "4i", 0.183, 0, 0.9148], ["Mg", "4i", 0.3563, 0, 0.8003], ["Mg", "4i", 0.4542, 0, 0.2787], ["In", "4i", 0.2763, 0, 0.3498], ["Bi", "2a", 0, 0, 0]], "relaxed_in": "r²SCAN", "before_relaxation": {"source": "a calculated one from the Alexandria database", "space_group": "C2/m", "cell": {"a": 16.361, "b": 4.583, "c": 7.241, "beta": 105.67}, "sites": [["Mg", "4i", 0.0945, 0, 0.4635], ["Mg", "4i", 0.1826, 0, 0.9133], ["Mg", "4i", 0.3572, 0, 0.8019], ["Mg", "4i", 0.4549, 0, 0.2785], ["In", "4i", 0.2763, 0, 0.3513], ["Bi", "2a", 0, 0, 0]]}}, "values": {"formation_energy_eV_per_atom": -0.085, "energy_above_hull_meV_per_atom": 69, "cohesive_energy_eV_per_atom": 1.97, "band_gap_eV": 0.0, "states_at_fermi_level_per_eV_per_atom": 0.42, "unenhanced_sommerfeld_coefficient_mJ_per_K2_per_mol_of_atoms": 0.98, "density_g_per_cm3": 4.12, "volume_Å3_per_atom": 23.19, "magnetic_order": "none", "formation_energy_with_spin_orbit_eV_per_atom": -0.078, "band_gap_with_spin_orbit_eV": 0.0, "states_at_fermi_level_with_spin_orbit_per_eV_per_atom": 0.41, "dimensions_of_bonding": 3, "is_polar": false, "nearest_neighbours_Å": {"Mg–In": 3.09, "Mg–Bi": 3.21}, "neighbours": {"Mg1": "3 In (2 at 3.13 and 1 at 3.28 Å), 8 Mg at 3.16 to 3.28 Å and 1 Bi at 3.27 Å [cuboctahedron]", "Mg2": "3 In (1 at 3.09 and 2 at 3.14 Å), 8 Mg at 3.15 to 3.23 Å and 1 Bi at 3.21 Å [cuboctahedron]", "Mg3": "3 In (2 at 3.11 and 1 at 3.15 Å), 7 Mg at 3.16 to 3.38 Å and 2 Bi at 3.29 Å [cuboctahedron]", "Mg4": "1 In at 3.09 Å, 9 Mg at 3.13 to 3.38 Å and 2 Bi at 3.24 Å [cuboctahedron]", "In": "10 Mg at 3.09 to 3.28 Å and 2 In at 3.39 Å [cuboctahedron]", "Bi": "12 Mg at 3.21 to 3.29 Å [cuboctahedron]"}, "lowest_mixture_of_other_formulas": [{"formula": "Mg3In", "space_group": "Pm-3m", "share_of_atoms": 0.727, "formation_energy_eV_per_atom": -0.111, "structure_is_from": "the Materials Project"}, {"formula": "Mg3Bi2", "space_group": "Ia-3", "share_of_atoms": 0.227, "formation_energy_eV_per_atom": -0.324, "structure_is_from": "the Materials Project"}, {"formula": "Mg", "share_of_atoms": 0.045}], "energy_above_that_mixture_meV_per_atom": 69}, "notes_on_the_results": {"notes": ["No moments survive from a start with parallel spins."]}, "run_times": {"relaxation_and_ground_state": ["The learned potential PET-MAD, first guess at the structure, which DFT may not use (11 atoms): 12 s on 4 vCPUs (AMD EPYC).", "r²SCAN single point, 2 runs (11 atoms): 9 s (135 k-points, light settings) and 14 s (48 k-points, spin-polarised) on 4 vCPUs (AMD EPYC).", "r²SCAN single point, 2 runs (11 atoms): 10 s (392 k-points) and 11 s (135 k-points, spin-polarised, light settings) on 16 vCPUs (AMD EPYC).", "r²SCAN relaxation, 2 runs (11 atoms, 5 steps): 12 s (160 k-points) and 18 s (392 k-points) on 16 vCPUs (AMD EPYC).", "r²SCAN single point with band energies (11 atoms, 200 k-points, bands at 278 k-points): 13 s on 16 vCPUs (AMD EPYC).", "r²SCAN single point with density of states (11 atoms, 80 k-points, 640-point k-mesh for the density of states): 10 s on 16 vCPUs (AMD EPYC).", "r²SCAN+SOC single point with density of states (11 atoms, 80 k-points, 640-point k-mesh for the density of states): 40 s on 16 vCPUs (AMD EPYC).", "Together these used 33 vCPU-minutes."]}}